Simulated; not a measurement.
{"material": "amorphous Si₆₄H₂₅C₁₁ at 2.160 g/cm³", "nominal_atomic_percent": {"C": 11.0, "H": 25.0, "Si": 64.0}, "how_its_cells_were_made": "Learned potentials (NEPs) cooled 6 melts of about 120 atoms (starting temperature 2600 to 3300 K) at 5.7 to 27 K/ps, at the stated density. Of several coolings of each, the amorphous one of lowest energy was annealed by the learned potential PET-MAD. The amorphous ones were 5 from NEP89 and 1 from the NEP fitted to PBEsol. VASP, in r²SCAN+rVV10 without spin, then relaxed each glass's atoms at 0 K. Springs hindered gas molecules from forming while it was hot, and where there is Si they also hinder any O from bonding to C or H. The density is an input. So fast a quench leaves far more dangling bonds than a real film has, and the composition may really crystallise or unmix.", "caution": "Some of these results are doubtful; see the notes after them.", "remarks": ["Some of these results are doubtful; see the notes after them."], "cell": "Number 5 of 6. One cell's values scatter about the glass's.", "atoms_in_the_cell": {"C": 13, "H": 30, "Si": 76}, "structure": {"method": "A learned potential's quench, last relaxed in r²SCAN+rVV10 by our DFT code.", "cubic_cell_side_angstrom": 12.129, "positions_angstrom": {"C": [[8.3, 9.6, 1.82], [11.77, 0.79, 10.38], [4.78, 10.8, 10.57], [0.25, 11.1, 1.13], [10.98, 10.11, 9.76], [0.7, 10.62, 12.08], [7.16, 0.51, 0.55], [9.12, 10.31, 0.75], [3.47, 10.88, 0.61], [8.26, 8.09, 1.59], [4.81, 10.57, 12.1], [1.82, 11.09, 9.12], [2.69, 8.67, 10.77]], "H": [[11.07, 0.88, 11.22], [3.55, 10.99, 1.7], [11.22, 1.04, 9.46], [10.13, 10.53, 10.32], [8.98, 1.32, 11.09], [6.56, 1.01, 2.66], [9.37, 11.34, 1.02], [1.53, 1.03, 0.4], [9.28, 7.74, 1.43], [11.64, 11.91, 1.16], [1.94, 8.57, 1.25], [5.54, 12.05, 4.53], [7.3, 0.11, 11.68], [8.01, 1.14, 0.81], [11.95, 0.89, 7.27], [0.42, 1.53, 10.52], [8.59, 10.34, 11.92], [7.1, 11.83, 1.27], [5.56, 11.23, 0.39], [0.52, 8.46, 9.38], [10.76, 10.35, 8.72], [11.5, 8.32, 4.67], [4.41, 1.31, 2.56], [5.69, 10.36, 10.13], [7.87, 7.54, 2.45], [3.09, 11.84, 0.24], [10.06, 9.77, 0.58], [6.25, 1.1, 0.59], [6.46, 5.58, 7.08], [7.27, 9.99, 1.85]], "Si": [[3.55, 5.42, 12.04], [4.37, 8.11, 2.71], [7.89, 5.28, 7.42], [1.38, 4.25, 7.66], [9.32, 11.49, 6.75], [5.6, 7.07, 9.48], [4.16, 7.18, 6.15], [5.82, 7.2, 4.44], [5.01, 2.12, 6.69], [11.78, 4.58, 11.38], [3.02, 10.59, 5.89], [5.43, 4.04, 12.1], [7.26, 7.72, 0.09], [6.13, 10.44, 7.35], [4.65, 3.52, 8.54], [5.98, 4.81, 3.92], [7.95, 8.23, 4.92], [10.4, 5.27, 4.62], [8.11, 9.44, 6.84], [0.66, 10.52, 2.91], [9.03, 9.8, 3.54], [9.26, 6.67, 6.07], [1.96, 7.47, 5.16], [10.95, 6.98, 7.69], [8.51, 7.97, 10.26], [11.67, 6.93, 11.58], [1.34, 7.54, 10.27], [2.59, 9.37, 3.88], [10.72, 8.22, 9.83], [8.27, 3.09, 6.65], [8.82, 3.84, 0.72], [10.38, 1.53, 4.13], [4.82, 0.47, 9.85], [9.74, 5.31, 2.37], [6.56, 2.88, 5.15], [6.75, 5.72, 11.14], [1.95, 3.91, 11.2], [10.11, 4.0, 9.84], [0.08, 3.67, 1.37], [11.18, 8.88, 3.32], [6.84, 4.18, 1.82], [11.2, 4.44, 7.75], [2.71, 0.62, 8.7], [2.18, 9.57, 0.18], [1.23, 10.34, 7.42], [8.48, 5.66, 9.65], [8.77, 11.97, 4.52], [4.1, 7.53, 11.16], [1.89, 1.71, 4.67], [1.95, 3.97, 5.37], [10.37, 3.29, 5.77], [5.98, 2.58, 10.32], [0.6, 5.62, 4.5], [0.3, 11.18, 10.32], [4.32, 5.83, 8.05], [2.47, 2.9, 9.17], [3.26, 2.22, 2.79], [0.9, 7.98, 7.14], [3.71, 4.35, 3.7], [3.18, 0.75, 6.33], [3.32, 9.95, 9.58], [4.19, 9.25, 7.39], [10.25, 2.86, 2.23], [8.48, 2.24, 10.05], [11.32, 7.04, 1.76], [5.26, 8.78, 0.56], [11.68, 11.72, 6.55], [6.68, 0.79, 4.11], [0.14, 0.21, 4.35], [6.13, 0.51, 7.92], [2.06, 6.33, 8.42], [8.34, 1.16, 7.99], [1.93, 2.38, 0.88], [3.21, 6.06, 2.15], [0.95, 5.67, 2.25], [7.02, 8.83, 8.8]]}}, "density": {"method": "It's an input.", "g_per_cm3": 2.16}, "pressure": {"method": "The static pressure at that density, in r²SCAN+rVV10 by our DFT code.", "known_error": "It was within 1.5 GPa of VASP's in 19 films. It depends on the quench, and isn't a prediction of a deposited film's stress.", "gpa": 1.8}, "thermal_conductivity": {"method": "Calculated by the harmonic theory of Allen and Feldman, in r²SCAN+rVV10 without spin, by our plane-wave PAW DFT code. That relaxed the cell's atoms again at its volume, to 0.003 eV/Å, and found its force constants by perturbation theory, at 500 eV and the k-point (¼, ¼, ¼). They were interpolated to 4×4×4 wavevectors, with the long-ranged forces of the Born charges. A mode's diffusivity sums its couplings to the others by the heat flux, and we gave that sum's delta function a Gaussian's standard deviation of 1.2 meV, which is four spacings of the lower half of the modes. The modes have Bose–Einstein statistics, and the structure is frozen at every temperature. Anharmonicity, the long free paths of sound waves, any electrons' heat and a film's interfaces are left out.", "known_error": "It failed its check, and can read far too low. For 17 films of silicon nitride, silicon and carbon at room temperature, it gave a median 0.7 of the measured value, and 0.4 to 1.0 for eight in ten. It told them apart no better than one constant does. Hydrogenated silicon came out at a third of the measured value, and a bulk diamond-like carbon at under a tenth. Three carbon films read 0.8 to 1.5 at room temperature, and 0.4 to 0.9 at 100 K.", "at_300_k_w_per_m_k": 0.61, "along_x_y_and_z_at_300_k_w_per_m_k": [0.585, 0.627, 0.62], "by_temperature_w_per_m_k": {"100 K": 0.363, "150 K": 0.478, "200 K": 0.545, "250 K": 0.585, "300 K": 0.61, "400 K": 0.639, "500 K": 0.654, "600 K": 0.662}}, "dielectric_response": {"method": "Perturbation theory in r²SCAN+rVV10 by our DFT code, on a shifted 2×2×2 mesh, with the ions' part from the harmonic modes at Γ. One soft mode can dominate that part in a cell.", "known_error": "These weren't checked against measurements, and defect levels in a quenched cell's gap can inflate them. In 16 cells the electronic constant was a median 7% above that of a method in VASP, and the static one 11%.", "electronic_dielectric_constant": 12.8, "static_dielectric_constant": 14.3, "mean_born_charges_e": {"C": -1.21, "H": -0.23, "Si": 0.3}}, "notes_on_the_results": {"caution": ["Some or all of this glass's cells have partly unmixed, into domains about as wide as a cell. So the values can depend on the cell's size, and needn't be a uniform glass's."], "remarks": ["The cells together hold free molecules, which a real film might lose: 1 CH4."]}, "run_times": ["r²SCAN+rVV10 relaxation, perturbation theory with a field and Allen–Feldman sums in our DFT code (119 atoms): 1,754 s on 16 vCPUs (AMD EPYC)."]}